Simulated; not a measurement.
{"formula": "C16H15N3OS", "space_group": "P-1", "property": "band gap", "method": {"name": "HSE06, without phonons or spin–orbit coupling, but for the values that name the coupling", "program": "dft", "known_error": "In our tests on crystals of molecules or rare-gas atoms, HSE06's gap was 2 to 4.6 eV narrower than our G₀W₀'s and 3.8 narrower than one measured band gap, though 0.3 above one edge of absorption."}, "notes": ["HSE06's band edges were sought on its k-mesh, at points where the ground state's bands lie at or near their edges, and where its own levels pointed to a narrower gap. So a place that symmetry doesn't fix is usually taken from those bands, and is only rough.", "Coordinates of k are in the reciprocal axes of the conventional cell."], "structure": {"cell": {"a": 6.744, "b": 9.62, "c": 11.307, "alpha": 74.24, "beta": 80.72, "gamma": 83.42}, "sites": [["C", "2i", 0.0136, 0.0405, 0.2295], ["C", "2i", 0.0089, 0.8924, 0.6735], ["C", "2i", 0.1565, 0.1174, 0.3825], ["C", "2i", 0.2018, 0.9836, 0.1862], ["C", "2i", 0.2218, 0.4197, 0.0198], ["C", "2i", 0.228, 0.9138, 0.0805], ["C", "2i", 0.223, 0.7421, 0.5626], ["C", "2i", 0.2714, 0.3287, 0.9411], ["C", "2i", 0.2635, 0.5644, 0.9779], ["C", "2i", 0.2955, 0.4644, 0.383], ["C", "2i", 0.3445, 0.0595, 0.3395], ["C", "2i", 0.3677, 0.9942, 0.2424], ["C", "2i", 0.3647, 0.3814, 0.8205], ["C", "2i", 0.3577, 0.6186, 0.8581], ["C", "2i", 0.4071, 0.5261, 0.7807], ["C", "2i", 0.4328, 0.6759, 0.5591], ["H", "2i", 0.1189, 0.966, 0.8114], ["H", "2i", 0.0853, 0.8822, 0.0662], ["H", "2i", 0.14, 0.1643, 0.4607], ["H", "2i", 0.1173, 0.6573, 0.6036], ["H", "2i", 0.1394, 0.3973, 0.565], ["H", "2i", 0.1502, 0.3783, 0.1141], ["H", "2i", 0.1971, 0.796, 0.4673], ["H", "2i", 0.2377, 0.2162, 0.9742], ["H", "2i", 0.2259, 0.6336, 0.0406], ["H", "2i", 0.291, 0.9874, -0.0062], ["H", "2i", 0.3323, 0.8175, 0.0976], ["H", "2i", 0.4063, 0.3127, 0.7573], ["H", "2i", 0.3967, 0.7299, 0.8252], ["H", "2i", 0.4739, 0.0635, 0.3839], ["H", "2i", 0.5148, 0.9474, 0.212], ["O", "2i", 0.2005, 0.8421, 0.6377], ["N", "2i", 0.2692, 0.3905, 0.5032], ["N", "2i", 0.4338, 0.3036, 0.5401], ["N", "2i", 0.4904, 0.4212, 0.342], ["S", "2i", 0.1303, 0.5795, 0.3019]], "relaxed_in": "r²SCAN+rVV10", "starting_structure": "a measured one from the Crystallography Open Database"}, "values": {"band_gap_eV": 4.45, "gap_type": "indirect", "valence_top_at": "near k = (0.17, 0.4, 0.12)", "conduction_bottom_at": "zone-boundary point k = (0.5, 0.5, 0.5)", "least_direct_gap_eV": 4.49, "least_direct_gap_at": "zone-boundary point k = (0.5, 0.5, 0.5)", "band_gap_with_spin_orbit_eV": 4.44}, "ground_state": {"method": "r²SCAN+rVV10", "program": "dft", "energy_above_hull_meV_per_atom": 218, "band_gap_eV": 3.67, "magnetic_order": "none"}, "notes_on_the_results": {"notes": ["The gap with spin–orbit coupling is HSE06's, less the 0.01 eV that the coupling takes from the gap in r²SCAN on this structure.", "The remaining notes are on the crystal's structure and ground state.", "Its volume ends 7% smaller than in the measured structure from which it began. The calculation leaves out thermal and zero-point expansion."]}, "run_times": {"this_property": ["HSE06 single point with band energies (72 atoms, 12 k-points, bands at 8 k-points): 35 s on 32 vCPUs (AMD EPYC).", "r²SCAN single point, 2 runs (72 atoms): 7 s (18 k-points) and 12 s (60 k-points) on 16 vCPUs (AMD EPYC).", "r²SCAN single point with band energies, 2 runs (72 atoms, 18 k-points): 66 s (bands at 61 k-points) and 76 s (bands at 96 k-points) on 16 vCPUs (Intel Xeon).", "r²SCAN+SOC single point with band energies (72 atoms, 18 k-points, with a search for the band edges over many further k-points): 25 s on 16 vCPUs (AMD EPYC).", "Together these used 68 vCPU-minutes.", "Of these, the runs added for a study of the band edges with spin–orbit coupling (methods run: r²SCAN, r²SCAN+SOC) used 50 vCPU-minutes.", "A calculation may also rest on runs that weren't added for it."]}}